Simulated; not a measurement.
{"formula": "In2HfBr6", "space_group": "R-3", "property": "refractive index and optical absorption", "method": {"name": "r²SCAN+rVV10 by independent particles, moved to HSE06's gap, without excitons, local fields, phonons or spin–orbit coupling", "program": "dft", "known_error": "In our tests on 54 crystals with direct gaps over 1.2 eV, it missed the refractive index measured below the gap by 3% on average, while Abbe numbers were about a quarter too high, and absorption near the edge was often only half the measured."}, "notes": ["Local fields would lower the index and the absorption most for light polarised perpendicular to its layers. In our tests on four layered semiconductors, that index less the one within the layers was 0.2 to 0.6 too high, so a large birefringence may be half the real one, and a small one many times too small or of the wrong sign.", "The onsets share the error of HSE06's gap. In our tests on 31 oxides and halides of Zn, Cd, Ga, In, Ge, Sn or Sb, HSE06's gap was nearly always narrower than the measured one, by 0.55 eV on average.", "Coordinates of k are in the reciprocal axes of the conventional cell.", "The remaining notes are on the crystal's structure and ground state.", "The gap of a halide in r²SCAN+rVV10 is typically 25 to 35% too narrow, by our tests."], "caution": "The crystal's structure or ground state is in some doubt; see the notes after the results.", "values": {"refractive_index_at_long_wavelengths": 2.2, "electronic_permittivity": 4.85, "refractive_index_at_589_nm": 2.32, "refractive_index_at_589_nm_by_polarisation": {"across c": 2.35, "along c": 2.27}, "birefringence_at_long_wavelengths": 0.064, "birefringence_at_589_nm": 0.085, "abbe_number": 13, "onset_of_direct_absorption_at_1_per_μm_eV": 3.54, "onset_above_band_gap_eV": 0.17, "onset_of_direct_absorption_at_10_per_μm_eV": 3.7, "direct_absorption_at_589_nm_per_μm": 0, "efficiency_of_an_ideal_solar_cell_0.5_μm_thick_by_direct_absorption_percent": 1.0}, "structure": {"cell": {"a": 7.45, "c": 17.711}, "sites": [["In", "6c", 0, 0, 0.2705], ["Hf", "3a", 0, 0, 0], ["Br", "18f", 0.1044, 0.3254, 0.0837]], "relaxed_in": "r²SCAN+rVV10", "starting_structure": "a calculated one, made by putting other elements into a structure from the Materials Project or the Crystallography Open Database and relaxing it with the learned potential PET-OMat"}, "ground_state": {"method": "r²SCAN+rVV10", "program": "dft", "energy_above_hull_meV_per_atom": 5, "magnetic_order": "none"}, "notes_on_the_results": {"notes": ["Every transition is moved up by 0.56 eV, which makes the least direct gap 3.54 eV, as in HSE06. The band gap in HSE06 is 3.37 eV, and without phonons nothing is absorbed between the two.", "The transition across r²SCAN+rVV10's least direct gap, at the zone-boundary point k = (0, 0, 1.5), is weak: its Kane energy 2|p|²/m is 0.63 eV, as a mean over polarisations (0.00 across c and 1.9 along c). The first transition at that point whose mean Kane energy is 1 eV or more lies 0.17 eV higher.", "Up to 11 eV, the mean ε₂, smoothed by 0.1 eV, has peaks of 4.0 at 3.9 eV, 7.8 at 4.9 eV, 7.6 at 5.7 eV and 5.2 at 7.5 eV.", "Spin–orbit coupling, which is left out, narrows the band gap by 0.07 eV, but hardly changes the least direct one.", "The remaining notes are on the crystal's structure and ground state.", "The crystal's relaxation moved far from the starting structure.", "The crystal lies 5 meV per atom above another structure of this formula, one from OQMD in space group P2_1/c."]}, "run_times": {"this_property": ["HSE06 single point with band energies (9 atoms, 50 k-points, bands at 2 k-points): 12 s on 16 vCPUs (AMD EPYC).", "r²SCAN+rVV10 single point with independent-particle optics (9 atoms, 4×4×4 k-mesh, 102 bands, k·p interpolation between the k-points): 37 s on 4 vCPUs (Intel Xeon).", "r²SCAN+rVV10 single point with independent-particle optics (9 atoms, 4×4×4 k-mesh, 1 k-point for the optics, 26 empty bands): 31 s on 4 vCPUs (Intel Xeon).", "Together these used 7.7 vCPU-minutes."]}}